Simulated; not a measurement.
{"series": "Ta(CO)4* → Ta(CO)3* + CO*, on the clean faces of conductors", "what_changes": "the face", "about": "These values are gathered from the members' own records, and the series may have further members that aren't given here. A pair of members is compared in the methods that have both. The methods disagree on it if two put it in opposite orders, each by more than any stated margin, and it's otherwise too close to tell if one is within that margin. Signs are counted likewise. A percentage is null where the mean size is within the margin. Agreement between methods doesn't show that they're right.", "quantities": [{"quantity": "the reaction's energy, in eV", "methods_and_checks": ["Plane-wave PAW DFT. rev-vdW-DF2 made the structures and vibrations, from starts that learned potentials proposed, and r²SCAN+rVV10, optB88-vdW and RPBE are single points on those structures. optB88-vdW is close kin to rev-vdW-DF2, so their agreement shows little, and RPBE has no dispersion, so it binds large fragments too weakly. A star marks what is adsorbed. Each fragment is alone in its cell on a clean face, where a film that grows is crowded and rough. Energies are electronic, with no zero-point energy unless they say so. Against 9 binding energies of H, O and small molecules on Ru, Rh and Ir, derived from measurements, the mean absolute error was 0.33 eV (29% of the mean size) in rev-vdW-DF2, 0.49 (43%) in r²SCAN+rVV10, 0.33 (29%) in optB88-vdW and 0.29 (25%) in RPBE. In rev-vdW-DF2, all of them were too strong. RPBE's error is mostly that of NH₃ and two alkanes, which it binds too weakly or not at all. In rev-vdW-DF2, 7 differences between them of over 0.2 eV (0.61 on average) were 25% off, and 100% had the right sign. So rev-vdW-DF2 missed our pass mark (0.2 eV and 25%, with differences under 50% off and 85% right in sign). Trends between faces are barely tested. No measured case had a halogen, a precursor or a large ligand, or was on Mo or a compound. In all 26 whole reactions that were checked against tabulated enthalpies (of metal halides, carbonyls and RuO₄), all four methods put the way from the gaseous precursor to the film too far uphill, by a mean 1.6 to 1.9 eV a molecule (47% to 57% of the mean size). Their spread doesn't show this error, and how it's shared among the steps is unknown."], "members": [{"member": "Al₃Ta(110)", "rev-vdW-DF2": 0.18, "r²SCAN+rVV10": 0.28, "optB88-vdW": 0.18, "RPBE": -0.08}, {"member": "TaSi₂(10-12)", "note": "Ta(CO)4* moves an atom of the slab by 1.29 Å, so it doesn't simply lie on the face as that was cut.", "rev-vdW-DF2": -0.54, "r²SCAN+rVV10": -0.61, "optB88-vdW": -0.53, "RPBE": -1.0}, {"member": "ε-TaN(10-11)", "rev-vdW-DF2": -0.62, "r²SCAN+rVV10": -0.73, "optB88-vdW": -0.55, "RPBE": -0.18}], "agreement": {"margin": 0.05, "all methods but RPBE": {"on_each_member's_sign": {"agree": 3, "disagree": 0}, "on_each_pair's_order": {"agree": 2, "disagree": 0, "too_close_to_tell": 1}}, "all methods": {"on_each_member's_sign": {"agree": 2, "disagree": 1}, "on_each_pair's_order": {"agree": 2, "disagree": 1}}, "r²SCAN+rVV10 against rev-vdW-DF2": {"on_each_member's_sign": {"agree": 3, "disagree": 0}, "on_each_pair's_order": {"agree": 3, "disagree": 0}, "mean_difference": -0.0267, "mean_absolute_difference_as_percent_of_the_mean_size": 20.9, "mean_absolute_difference_in_changes_between_members_as_percent_of_their_mean_size": 26.3}, "optB88-vdW against rev-vdW-DF2": {"on_each_member's_sign": {"agree": 3, "disagree": 0}, "on_each_pair's_order": {"agree": 2, "disagree": 0, "too_close_to_tell": 1}, "mean_difference": 0.0267, "mean_absolute_difference_as_percent_of_the_mean_size": 6.0, "mean_absolute_difference_in_changes_between_members_as_percent_of_their_mean_size": 8.7}, "RPBE against rev-vdW-DF2": {"on_each_member's_sign": {"agree": 2, "disagree": 1}, "on_each_pair's_order": {"agree": 2, "disagree": 1}, "mean_difference": -0.0933, "mean_absolute_difference_as_percent_of_the_mean_size": 86.6, "mean_absolute_difference_in_changes_between_members_as_percent_of_their_mean_size": 112.5}}}, {"quantity": "the barrier, as the rise from the reactants to the highest of them, the top and the products, in eV", "methods_and_checks": ["Plane-wave PAW DFT. rev-vdW-DF2 made the structures and vibrations, from starts that learned potentials proposed, and r²SCAN+rVV10, optB88-vdW and RPBE are single points on those structures. optB88-vdW is close kin to rev-vdW-DF2, so their agreement shows little, and RPBE has no dispersion, so it binds large fragments too weakly. A star marks what is adsorbed. Each fragment is alone in its cell on a clean face, where a film that grows is crowded and rough. Energies are electronic, with no zero-point energy unless they say so. Against 15 barriers of small molecules on Ru, Rh, Ir and NiAl, derived from measurements (three are those of functionals that match molecular beams, one of them RPBE), the mean absolute error was 0.41 eV (46% of the mean size) in rev-vdW-DF2, 0.50 (55%) in r²SCAN+rVV10, 0.35 (39%) in optB88-vdW and 0.16 (18%) in RPBE. On average rev-vdW-DF2 put the 7 from the gas 0.56 eV (77%) too low, the 5 splittings on the surface 0.29 eV (31%) too low and the 3 recombinations 0.28 eV (22%) too high. In rev-vdW-DF2, 29 differences between them of over 0.2 eV (0.87 on average) were 58% off, and 86% had the right sign. So rev-vdW-DF2 missed our pass mark (0.2 eV and 25%, with differences under 50% off and 85% right in sign). RPBE met it. Trends between faces are barely tested. No measured case had a halogen, a precursor or a large ligand, or was on Mo or a silicide. In all 26 whole reactions that were checked against tabulated enthalpies (of metal halides, carbonyls and RuO₄), all four methods put the way from the gaseous precursor to the film too far uphill, by a mean 1.6 to 1.9 eV a molecule (47% to 57% of the mean size). Their spread doesn't show this error, and how it's shared among the steps is unknown."], "members": [{"member": "Al₃Ta(110)", "rev-vdW-DF2": 0.49, "r²SCAN+rVV10": 0.59, "optB88-vdW": 0.49, "RPBE": 0.38}, {"member": "TaSi₂(10-12)", "note": "Ta(CO)4* moves an atom of the slab by 1.29 Å, so it doesn't simply lie on the face as that was cut. ", "rev-vdW-DF2": 0.37, "r²SCAN+rVV10": 0.36, "optB88-vdW": 0.27, "RPBE": 0.0}, {"member": "ε-TaN(10-11)", "rev-vdW-DF2": 0.35, "r²SCAN+rVV10": 0.4, "optB88-vdW": 0.37, "RPBE": 0.48}], "agreement": {"margin": 0.05, "all methods but RPBE": {"on_each_member's_sign": {"agree": 3, "disagree": 0}, "on_each_pair's_order": {"agree": 2, "disagree": 0, "too_close_to_tell": 1}}, "all methods": {"on_each_member's_sign": {"agree": 2, "disagree": 0, "too_close_to_tell": 1}, "on_each_pair's_order": {"agree": 1, "disagree": 1, "too_close_to_tell": 1}}, "r²SCAN+rVV10 against rev-vdW-DF2": {"on_each_member's_sign": {"agree": 3, "disagree": 0}, "on_each_pair's_order": {"agree": 2, "disagree": 0, "too_close_to_tell": 1}, "mean_difference": 0.0467, "mean_absolute_difference_as_percent_of_the_mean_size": 13.2, "mean_absolute_difference_in_changes_between_members_as_percent_of_their_mean_size": 78.6}, "optB88-vdW against rev-vdW-DF2": {"on_each_member's_sign": {"agree": 3, "disagree": 0}, "on_each_pair's_order": {"agree": 2, "disagree": 0, "too_close_to_tell": 1}, "mean_difference": -0.0267, "mean_absolute_difference_as_percent_of_the_mean_size": 9.9, "mean_absolute_difference_in_changes_between_members_as_percent_of_their_mean_size": 85.7}, "RPBE against rev-vdW-DF2": {"on_each_member's_sign": {"agree": 2, "disagree": 0, "too_close_to_tell": 1}, "on_each_pair's_order": {"agree": 1, "disagree": 1, "too_close_to_tell": 1}, "mean_difference": -0.117, "mean_absolute_difference_as_percent_of_the_mean_size": 50.4, "mean_absolute_difference_in_changes_between_members_as_percent_of_their_mean_size": 357.1}}}]}